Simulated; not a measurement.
{"formula": "V3O2Te4", "space_group": "C2/m", "property": "one free layer's structure and bands, and the energy to peel it off the crystal", "method": {"name": "r²SCAN+rVV10", "program": "dft", "known_error": "Layers with moments or a Hubbard U are all but untested against measurement, and in our tests of r²SCAN+rVV10 on others its exfoliation energies lay within the wide scatter of measurements for three crystals and 35% under the one measurement for a fourth, and of gapless layers only graphene has been compared, whose work function it put 0.3 eV too low."}, "notes": ["The layer's values leave out spin–orbit coupling.", "The free layer keeps the order of spins that it has within the crystal, and no other was tried.", "r²SCAN can give a metal moments that the real one lacks, so the layer's may be false, and so may the bands that it has with them.", "The shortest contact between the crystal's layers is Te–Te.", "The layer was relaxed with about 14 Å of vacuum between its images, keeping its symmetry, and wasn't tested for distortions or unstable vibrations. Its cell is converged to about 0.3% by its stress, with any steps made between relaxations in fixed cells.", "The space group and the ground state are the bulk crystal's, as are the sizes of the errors in the later notes, though their warnings about the method hold for the layer too.", "The remaining notes are on the crystal's structure and ground state.", "r²SCAN+rVV10 can give a metal moments that are too large, or that the real one lacks, and can choose the wrong order.", "r²SCAN's large moments on V made several metals' volumes over 5% too large in our tests."], "caution": "The crystal's structure or ground state is in some doubt; see the notes after the results.", "values": {"exfoliation_energy_meV_per_Å2": 14.8, "exfoliation_energy_meV_per_atom": 51, "layer_band_gap_eV": 0.0, "layer_states_at_fermi_level_per_eV_per_atom": 0.36, "layer_work_function_eV": 5.24, "layer_magnetic_order": "ferromagnetic", "layer_net_moment_μB_per_formula_unit": 5.5, "layer_thickness_between_outermost_nuclei_Å": 3.66, "layer_strain_when_freed_percent": {"least": -0.3, "greatest": -0.2}, "layer_spacing_in_the_crystal_Å": 6.88, "shortest_contact_between_layers_Å": 3.9}, "structure": {"free_layer": {"layer_group_in_its_standard_setting": "c2/m11", "cell": {"a": 3.181, "b": 9.802, "gamma": 99.34}, "columns": ["element", "x", "y", "height_Å", "moment_within_its_sphere_μB"], "atoms": [["V", 0.6858, 0.3716, -0.226, 1.22], ["V", 0.0, 0.0, 0.0, 2.3], ["V", 0.3142, 0.6284, 0.226, 1.22], ["O", 0.2219, 0.4439, -0.859, -0.07], ["O", 0.7781, 0.5561, 0.859, -0.07], ["Te", 0.5702, 0.1404, -1.83, -0.07], ["Te", 0.884, 0.7679, -1.71, -0.08], ["Te", 0.116, 0.2321, 1.71, -0.08], ["Te", 0.4298, 0.8596, 1.83, -0.07]], "relaxed_in": "r²SCAN+rVV10"}, "bulk_crystal": {"cell": {"a": 14.081, "b": 3.189, "c": 10.703, "beta": 117.67}, "sites": [["V", "2a", 0, 0, 0], ["V", "4i", 0.3022, 0, 0.6319], ["O", "4i", 0.2731, 0, 0.4232], ["Te", "4i", 0.0087, 0, 0.2711], ["Te", "4i", 0.3206, 0, 0.8987]], "relaxed_in": "r²SCAN+rVV10", "starting_structure": "a calculated one, made by putting other elements into a structure from the Materials Project or the Crystallography Open Database and relaxing it with the learned potential PET-OMat"}}, "ground_state": {"method": "r²SCAN+rVV10", "program": "dft", "energy_above_hull_meV_per_atom": 201, "magnetic_order": "ferromagnetic", "kind_of_order_is_decided_in_this_method": false}, "notes_on_the_results": {"notes": ["The remaining notes are on the crystal's structure and ground state.", "The crystal's relaxation moved far from the starting structure.", "The magnetic order is undecided, since the lowest states are too close to rank with confidence."]}, "run_times": {"this_property": ["r²SCAN+rVV10 single point, 5 runs (9 atoms, 1,020 k-points, spin-polarised): 50 to 95 s each on 16 vCPUs, summing to 5.7 min.", "r²SCAN+rVV10 single point (9 atoms, 102 k-points, spin-polarised, cell with vacuum): 45 s on 4 vCPUs (Intel Xeon 6975P-C).", "r²SCAN+rVV10 relaxation in a fixed cell, 4 runs (9 atoms, 102 k-points, spin-polarised, cell with vacuum): from 32 s (4 steps) to 40 s (5 steps) on 16 vCPUs, summing to 2.4 min.", "r²SCAN+rVV10 single point (9 atoms, 102 k-points, spin-polarised, cell with vacuum): 24 s on 16 vCPUs (AMD EPYC).", "r²SCAN+rVV10 single point with band energies (9 atoms, 102 k-points, bands at 114 k-points, spin-polarised, cell with vacuum): 40 s on 16 vCPUs (AMD EPYC).", "Together these used 2.5 vCPU-hours."]}}